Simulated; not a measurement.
{"formula": "Y3Rh2IrSn3", "space_group": "P-62m", "property": "optical response and colour of a metal", "method": {"name": "r²SCAN", "program": "dft", "known_error": "In our tests on 21 metals, its reflectance near 633 nm missed the measured one by 4 percentage points in the median, but by 19 to 28 in copper, TiN and AuAl₂, and in an earlier test by 38 in VN."}, "notes": ["The spectrum is that of independent particles, without local fields or spin–orbit coupling. The free electrons' damping isn't calculated, but taken as 0.1 eV. The transitions between bands are smeared by 0.1 eV, and their lifetimes, which would smooth peaks and dips, are left out.", "A reflectance is a flat surface's at normal incidence, and the colour is that of its mirror reflection in daylight. They and ε are means over polarisations. The film is free-standing and has that mean ε, and the sunlight is AM1.5G. The sphere is far smaller than the wavelength, and a value for a range is a mean over photon energy. The dip is the lowest clear local minimum from 390 to 750 nm, and its place is only rough.", "The lowest plasmon is taken as the first energy at which ε₁ rises through zero with an ε₂ under 2, or under 5 if that zero is sharp. The strongest peak of energy loss can lie far higher. Over 8 eV ε₁ often grazes zero, so the plasmon can be many eV wide, and another zero could have counted. Its energy hasn't been tested against measurement."], "structure": {"cell": {"a": 7.416, "c": 3.987}, "sites": [["Y", "3f", 0.4047, 0, 0], ["Rh", "2d", "1/3", "2/3", 0.5], ["Ir", "1a", 0, 0, 0], ["Sn", "3g", 0.742, 0, 0.5]], "relaxed_in": "r²SCAN", "starting_structure": "a calculated one from the Open Quantum Materials Database"}, "values": {"unscreened_plasma_energy_of_free_electrons_eV": 3.26, "least_unscreened_plasma_energy_over_polarisations_eV": 2.94, "polarisation_of_plasmon_and_onset": "along c", "lowest_plasmon_eV": 14.5, "interband_onset_eV": null, "reflectance_percent": {"450 nm": 47, "550 nm": 47, "633 nm": 45, "650 nm": 44}, "permittivity_at_633_nm": {"ε1": 7.5, "ε2": 16}, "dip_in_reflectance": {"wavelength_nm": 680, "reflectance_percent": 42}, "interband_ε2": {"0.5 eV": 35, "0.75 eV": 19, "1 eV": 21, "1.25 eV": 18, "1.5 eV": 22, "2 eV": 17, "3 eV": 13, "5 eV": 8.7}, "colour_CIELAB": {"L*": 74, "a*": -1, "b*": -1, "C*": 2}, "sunlight_absorbed_by_an_opaque_piece_percent": 49, "daylight_through_a_10_nm_film_percent": 25, "width_of_hyperbolic_range_eV": 0.0, "absorption_of_a_small_sphere_in_water_um2_per_um3": {"400 to 700 nm": 14, "700 to 1350 nm": 6.4}, "mean_interband_ε2_from_800_to_2500_nm": 21}, "ground_state": {"method": "r²SCAN", "program": "dft", "energy_above_hull_meV_per_atom": 14, "magnetic_order": "none"}, "notes_on_the_results": {"notes": ["The free electrons' plasma energy is 3.26 eV (2.9 across c and 3.8 along c). The plasmon is given for light polarised along c, where the crystal conducts best. That polarisation's ε₁ first rises through zero at 0.88 eV, but with an ε₂ of 19 that is too damped to count as a plasmon. The lowest zero that is sharp, or has little loss, is the plasmon at 14.50 eV.", "For light polarised along c, the ε₂ of the transitions between bands is already over 1 at 0.3 eV, the lowest energy that is looked at, so no onset is given. A clear window, in which it stays under 1 just above the plasmon, is looked for only where the plasmon lies under 5 eV.", "At 633 nm, depending on the polarisation, it reflects 43% across c and 48% along c, a contrast of 5 points.", "Between 0.5 and 5 eV, a small sphere of it in water absorbs with its most prominent peak at 1.75 eV, where its cross-section for each volume is 12 μm² per μm³ and ε is 1.3 + 12i for the polarisation that absorbs most. By 5 eV that cross-section has risen further, to 56. The sphere's plasmon needs ε₁ near −3.5 and a small ε₂.", "From 2.62 eV to 3.16 eV, ε₁ is negative for one polarisation and positive for another, and that is the widest of several such stretches. But to count as hyperbolic it has to be larger in size than ε₂ in both, and no such range is 0.05 eV wide. Within that stretch it comes nearest at 3.01 eV, where ε is 3.8 + 14i across c and −3.1 + 11i along c."]}, "run_times": {"this_property": ["r²SCAN single point with independent-particle optics (9 atoms, 396 k-points, 150 bands, k·p interpolation between the k-points): 96 s on 4 vCPUs (AMD EPYC)."]}}